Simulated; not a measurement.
{"formula": "La4ZnGaO", "space_group": "Cmcm", "property": "plasma frequency and Fermi velocity", "method": {"name": "r²SCAN", "program": "The DFT code and BoltzTraP2 26.3.1", "known_error": "In our tests on 28 metals, its plasma frequencies missed the measured ones by 13% in the median and were mostly too high, most of all in the magnets Fe and FeSn, at 1.7 and 2.6 times the measured."}, "notes": ["BoltzTraP2 interpolated the bands from 1679 irreducible k-points. The sums over the Fermi surface are at 300 K, without spin–orbit coupling. The plasma frequency is Drude's, unscreened. All electrons are taken to have one mean free path λ, which isn't calculated. Correlations that make electrons heavier are left out."], "values": {"plasma_frequency_eV": 2.47, "rms_fermi_velocity_1e5_m_per_s": 2.88, "resistivity_times_mean_free_path_1e-16_ohm_m2": 25.1, "lowest_plasma_frequency_eV": 2.26, "highest_plasma_frequency_eV": 2.8, "resistivity_times_mean_free_path_along_best_axis_1e-16_ohm_m2": 20.7, "resistivity_times_mean_free_path_along_worst_axis_1e-16_ohm_m2": 28.9}, "structure": {"cell": {"a": 7.142, "b": 14.93, "c": 7.141}, "sites": [["La", "4c", 0, 0.0704, 0.25], ["La", "4c", 0, 0.4275, 0.25], ["La", "8d", 0.25, 0.25, 0], ["Zn", "4c", 0, 0.8732, 0.25], ["Ga", "4c", 0, 0.6281, 0.25], ["O", "4c", 0, 0.248, 0.25]], "relaxed_in": "r²SCAN", "starting_structure": "a calculated one from the Alexandria database"}, "ground_state": {"method": "r²SCAN", "program": "dft", "energy_above_hull_meV_per_atom": 73, "magnetic_order": "none"}, "notes_on_the_results": {"notes": ["The plasma frequency is 2.80 eV along b, 2.31 along a and 2.26 along c, with a root mean square of 2.47. On their own k-mesh, these sums have 0.76 states per eV and atom at the Fermi level.", "The resistivity times λ is 20.7 × 10⁻¹⁶ Ω m² along b, 27.4 along a and 28.9 along c, with a harmonic mean of 25.1."]}, "run_times": {"this_property": ["r²SCAN single point with band energies, 9 runs (14 atoms, 128 k-points): from 12 s (bands at 42 k-points) to 2.5 min (bands at 1,679 k-points) on 16 vCPUs, summing to 7.6 min.", "BoltzTraP2, band interpolation and Boltzmann transport, 5 runs (14 atoms, 11 bands): from 4 s (42 irreducible k-points) to 22 s (1,679 irreducible k-points) on 4 vCPUs (AMD EPYC), summing to 41 s.", "Together these used 2.1 vCPU-hours."]}}